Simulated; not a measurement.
{"subject": "A step of wet etching: the Si–H bond of SiHF₂–H, attacked in water by HO₂⁻, as an oxidant, with 3 further water molecules", "context": "The molecule can be a dissolved product of etching. The etchant is met in the SC-1 clean. Clusters and etchants are crossed systematically, so this needn't be a workable etch, and one step's rate isn't a film's etch rate.", "cluster_smiles": "F[SiH:1](F)[H:2]", "etchant_smiles": "[O-:3][OH:4]", "numbered_atoms": "1 is the centre, 2 leaves it, and 3 or an atom like it attacks, and parts from 4. Protons on N, O, S and halogens are free to move, so the names are of the starting forms.", "total_charge": -1, "method": {"search": "A learned potential (OrbMol-v2), with a correction for the solvent that we fitted to DFT, searched at random for the complexes, intermediates and saddles, with protons passing directly or by way of the other molecules. It kept only paths on which the named etchant breaks the named bond, though a water may bind the centre too, and which leave the cluster's other bonds whole. So an attack by another of the molecules, on another bond or on a capping group may be faster. Most of that search ran on a quicker network that we taught to copy the potential, which then refined the lowest. All structures are closed shells, so no path by way of radicals, or of the solid's own electrons and holes, was searched.", "structures_and_vibrations": "B3LYP-D4 in PySCF, in a C-PCM continuum of water with SMD's radii (but at least 2 Å for metals), then converged the lowest candidates, followed each saddle downhill to both its ends by relaxations in short steps, and gave the vibrations, by differences of its forces. Its basis is def2-SVP on H to F, and def2-TZVP on heavier atoms without the main groups' f functions, with diffuse functions on N, chalcogens and halogens. Every structure, vibration and energy here is from DFT or beyond. ", "energies": "Final energies are single points by PySCF, in the def2-TZVPD basis with density fitting, in SMD's continuum of water at 25 °C, with SMD18's radii for Br and I and at least 2 Å for each metal. Elements past Kr have def2's scalar-relativistic core potentials, and there is no other relativity, no spin–orbit coupling and no counterpoise correction. The second continuum is C-PCM, with 1.2 times the van der Waals radii (1.32 Å for H, and at least 2.4 Å for metals) and no surface tensions. The values in a vacuum are on the same structures. There most ions with two or more negative charges don't bind their last electrons, which only the basis holds in. CCSD(T) is a composite estimate of its basis limit in a vacuum, with ωB97M-V's solvation energy added: Hartree–Fock in quadruple zeta, MP2's correlation extrapolated from triple and quadruple zeta (both by PySCF), and Psi4's DLPNO-CCSD(T) less its local MP2 in triple zeta, with its normal cut-offs, but for a tight one on pairs and looser ones on triples. The bases are jun-cc-pV(n+d)Z for H, B to F and Al to Cl, cc-pwCVnZ for the d block, and aug-cc-pwCVnZ less its highest diffuse shell for the heavier p block, with core potentials from Cu on. The d block's outer cores and the heavier p block's d shells are correlated, and other cores are frozen. On 14 small reactions of ours, the local approximation was 0.014 eV (0.6% of their mean size) from canonical CCSD(T) on average, and at most 0.04 eV (3%), and bound every complex a little too weakly.", "charges_and_bond_orders": "Charges, Wiberg's bond orders (both in intrinsic atomic orbitals) and frontier levels are ωB97M-V's in SMD. Atoms are numbered by their lines in that point's own structure, and angles are in degrees.", "free_energies": "A free energy adds to each method's energy the zero-point and thermal terms of a rigid rotor and harmonic oscillator, with Grimme's free-rotor entropy for soft modes, at 1 mol/L. Each state is the lowest arrangement that was found for it, with no symmetry number or entropy of conformers, so values are for one bond. Changes of conformer and of hydrogen bonds, the moves of protons away from an intermediate's centre or within the reactants' and products' complexes, and a metal's uptake of water are all taken to be fast.", "barriers_and_rates": "The barrier is the largest rise in free energy along the path, from the separate reactants, their complex, or any intermediate that is reached before that rise's top. B3LYP-D4, with estimated thermal terms, judges which minima off the path are so reached. But where such a minimum seemed deep enough to raise the barrier, and its way in lay within about 30 kJ/mol of that top, ωB97M-V at 25 °C settles it for all methods. Every method's barrier is along the path that is lowest by ωB97M-V, which needn't be its own lowest. Rates are Eyring's, with no tunnelling or recrossing. The continuum is that of pure water at 25 °C at every temperature, which is a rough stand-in for a hot or concentrated bath, and its own entropy is counted in the energy. Bringing molecules together costs a gas's entropy here, so a barrier from the separate reactants probably grows too fast with temperature, by roughly 15 kJ/mol in 100 K, and these rates give no reliable activation energy."}, "known_errors": "These calculations missed their check against measurements, in every method. On 31 measured rates of molecules in water, ωB97M-V's barriers are 13 kJ/mol (17%) off on average, which is over a hundredfold in rate. It orders 49 of 53 clearly different pairs of molecules' rates rightly, but its differences are about as far off as the measured ones are large. Against 19 etch rates of Si, Ge and their compounds, each taken as one site's barrier, it's 27 kJ/mol (30%) off, and orders only 16 of 21 clear pairs rightly, so it doesn't predict selectivities. Its 22 activation energies are 30 kJ/mol (51%) too low on average. No molecule tested an oxidation, fluoride's attack on Si, or any bond of Si or Ge but Si–O, and nothing tested HfO₂, ZrO₂, a low-k film or any III–V compound but AlN. For Si–Si and Si–H bonds, ωB97M-V's barriers are 4 kJ/mol (5%) off on average against five etch rates of silicon, in baths with no oxidant. In our oxidations by peroxides, ωB97M-V is on average 14 kJ/mol (about 12% of the barrier) above CCSD(T) at 100 highest saddles whose O–O is over 1.7 Å, by up to 49, but on average level with it at 292 shorter ones. So a barrier with a long O–O is probably too high, and its choice between two mechanisms with unlike O–O lengths is unreliable. The products' complex is the lowest oxidised form that was found, which may lie further steps beyond the last saddle. In our own tests, three new searches in place of the one, with an earlier and less thorough way of following them up, moved 102 barriers by 4 kJ/mol (6%) on average, 13 of them by over 10, and by at most 26. Converging and vibrating the structures again in a triple-zeta basis on every atom moved 21 smaller cases' barriers by 1.2 kJ/mol (1.4%) on average, and by at most 4. The forces leave out the grid's response. Adding it, on a finer grid, moved 34 structures' free energies by 0.3 kJ/mol on average (0.4% of a typical barrier), and by at most 3.", "separate_reactants": {"about": "The zero of every level is the cluster alone at 1 mol/L, and the etchant together with its waters at 1 mol/L, each in the continuum. The etchant's waters are arranged as in a further search, for forms with fewer hydrogen bonds, whose softer vibrations lower the free energy. ", "cluster": {"centre": "Si2", "centre's_charge": 1.54, "centre's_neighbours": [{"atoms": "Si2–H4", "group": "H, which leaves", "length_ang": 1.468, "bond_order": 0.89, "charge": -0.19}, {"atoms": "Si2–F1", "group": "F", "length_ang": 1.61, "bond_order": 0.64, "charge": -0.59, "hydrogen_bonds_accepted": 0, "angle_from_the_leaving_atom": 108}, {"atoms": "Si2–F3", "group": "F", "length_ang": 1.611, "bond_order": 0.64, "charge": -0.59, "hydrogen_bonds_accepted": 0, "angle_from_the_leaving_atom": 108}, {"atoms": "Si2–H5", "group": "H", "length_ang": 1.468, "bond_order": 0.89, "charge": -0.19, "angle_from_the_leaving_atom": 117}], "highest_filled_eV": -12.052, "lowest_empty_eV": 1.12}, "etchant_with_its_waters": {"molecules": "HO₂⁻ + 3 H₂O", "highest_filled_eV": -8.871, "imaginary_modes_counted_as_real_per_cm": ["54i"]}}, "mechanism": "oxidation in several steps", "lowest_path_found": [{"point": "the reactants' complex", "molecules": "SiH₂F₂ + HO₂⁻ + 3 H₂O", "free_energy_at_25_C_kJ_per_mol": {"ωB97M-V": 33.6, "PBE0-D3(BJ)": 34.5, "r²SCAN-D4": 31.4, "LC-ωPBE-D3(BJ)": 37.3, "CCSD(T)": 34.6, "ωB97M-V in C-PCM": 37.2}, "energy_without_thermal_terms_by_ωB97M-V_kJ_per_mol": -15.2, "centre": "Si2", "centre's_charge": 1.52, "centre's_neighbours": [{"atoms": "Si2–H4", "group": "H, which leaves", "length_ang": 1.468, "bond_order": 0.89, "charge": -0.18}, {"atoms": "Si2–F1", "group": "F", "length_ang": 1.614, "bond_order": 0.63, "charge": -0.57, "hydrogen_bonds_accepted": 1, "angle_from_the_leaving_atom": 107}, {"atoms": "Si2–F3", "group": "F", "length_ang": 1.61, "bond_order": 0.64, "charge": -0.58, "hydrogen_bonds_accepted": 0, "angle_from_the_leaving_atom": 108}, {"atoms": "Si2–H10", "group": "H", "length_ang": 1.465, "bond_order": 0.89, "charge": -0.18, "angle_from_the_leaving_atom": 117}], "imaginary_modes_counted_as_real_per_cm": ["23i"]}, {"point": "held point 1", "what": "No lower saddle was found for this part, in which Si2–O9 forms and H16 moves from O9 to O5. In its place this is the structure relaxed with Si2–O9 held apart, from which DFT falls to the bonded side when it's let go.", "force_left_on_that_bond_eV_per_ang": 0.1, "free_energy_at_25_C_kJ_per_mol": {"ωB97M-V": 33.8, "PBE0-D3(BJ)": 34.7, "r²SCAN-D4": 32.1, "LC-ωPBE-D3(BJ)": 36.5, "CCSD(T)": 35.0, "ωB97M-V in C-PCM": 35.4}, "energy_without_thermal_terms_by_ωB97M-V_kJ_per_mol": -16.8, "centre": "Si2", "centre's_charge": 1.52, "centre's_neighbours": [{"atoms": "Si2–H4", "group": "H, which leaves", "length_ang": 1.464, "bond_order": 0.89, "charge": -0.18}, {"atoms": "Si2–F1", "group": "F", "length_ang": 1.613, "bond_order": 0.63, "charge": -0.59, "hydrogen_bonds_accepted": 0, "angle_from_the_leaving_atom": 108}, {"atoms": "Si2–F3", "group": "F", "length_ang": 1.616, "bond_order": 0.62, "charge": -0.57, "hydrogen_bonds_accepted": 1, "angle_from_the_leaving_atom": 109}, {"atoms": "Si2–O9", "group": "OH₂", "length_ang": 3.367, "bond_order": 0.04, "charge": -0.86, "hydrogen_bonds_accepted": 0, "angle_from_the_leaving_atom": 69}, {"atoms": "Si2–H10", "group": "H", "length_ang": 1.467, "bond_order": 0.89, "charge": -0.18, "angle_from_the_leaving_atom": 118}], "other_imaginary_modes_counted_as_real_per_cm": ["18i"]}, {"point": "intermediate 1", "what": "an adduct", "molecules": "SiH₃OF₂⁻ + H₂O₂ + 2 H₂O", "free_energy_at_25_C_kJ_per_mol": {"ωB97M-V": -41.9, "PBE0-D3(BJ)": -39.6, "r²SCAN-D4": -41.1, "LC-ωPBE-D3(BJ)": -39.2, "CCSD(T)": -34.3, "ωB97M-V in C-PCM": -50.5}, "energy_without_thermal_terms_by_ωB97M-V_kJ_per_mol": -118.4, "centre": "Si2", "centre's_charge": 1.45, "centre's_neighbours": [{"atoms": "Si2–H4", "group": "H, which leaves", "length_ang": 1.484, "bond_order": 0.85, "charge": -0.25}, {"atoms": "Si2–F1", "group": "F", "length_ang": 1.729, "bond_order": 0.46, "charge": -0.68, "hydrogen_bonds_accepted": 0, "angle_from_the_leaving_atom": 92}, {"atoms": "Si2–F3", "group": "F", "length_ang": 1.809, "bond_order": 0.4, "charge": -0.65, "hydrogen_bonds_accepted": 1, "angle_from_the_leaving_atom": 88}, {"atoms": "Si2–O9", "group": "OH", "length_ang": 1.688, "bond_order": 0.69, "charge": -0.9, "hydrogen_bonds_accepted": 1, "angle_from_the_leaving_atom": 119}, {"atoms": "Si2–H10", "group": "H", "length_ang": 1.485, "bond_order": 0.84, "charge": -0.26, "angle_from_the_leaving_atom": 123}], "imaginary_modes_counted_as_real_per_cm": ["12i"]}, {"point": "saddle 1", "what": "Between the two ends of its descents, H13 moves from O5 to O7 and H17 moves from O7 to O9.", "unstable_mode_per_cm": "874i", "that_mode_mostly_changes": ["O7–H13", "O5–H13"], "free_energy_at_25_C_kJ_per_mol": {"ωB97M-V": 17.9, "PBE0-D3(BJ)": 11.0, "r²SCAN-D4": 2.8, "LC-ωPBE-D3(BJ)": 16.4, "CCSD(T)": 28.9, "ωB97M-V in C-PCM": 13.0}, "energy_without_thermal_terms_by_ωB97M-V_kJ_per_mol": -46.1, "note": "By ωB97M-V, with the thermal terms, it lies under a neighbouring minimum, and so is no barrier from that side.", "centre": "Si2", "centre's_charge": 1.45, "centre's_neighbours": [{"atoms": "Si2–H4", "group": "H, which leaves", "length_ang": 1.477, "bond_order": 0.86, "charge": -0.23}, {"atoms": "Si2–F1", "group": "F", "length_ang": 1.709, "bond_order": 0.49, "charge": -0.67, "hydrogen_bonds_accepted": 0, "angle_from_the_leaving_atom": 92}, {"atoms": "Si2–F3", "group": "F", "length_ang": 1.664, "bond_order": 0.56, "charge": -0.59, "hydrogen_bonds_accepted": 1, "angle_from_the_leaving_atom": 117}, {"atoms": "Si2–O9", "group": "OH₂", "length_ang": 1.874, "bond_order": 0.45, "charge": -0.77, "hydrogen_bonds_accepted": 0, "angle_from_the_leaving_atom": 87}, {"atoms": "Si2–H10", "group": "H", "length_ang": 1.477, "bond_order": 0.86, "charge": -0.23, "angle_from_the_leaving_atom": 128}], "other_changing_bonds": [{"atoms": "O5–H13", "length_ang": 1.217, "bond_order": 0.42}, {"atoms": "O7–H13", "length_ang": 1.209, "bond_order": 0.44}, {"atoms": "O7–H17", "length_ang": 1.37, "bond_order": 0.3}, {"atoms": "O9–H17", "length_ang": 1.097, "bond_order": 0.55}]}, {"point": "intermediate 2", "what": "an adduct", "molecules": "SiH₄OF₂ + HO₂⁻ + 2 H₂O", "free_energy_at_25_C_kJ_per_mol": {"ωB97M-V": 23.1, "PBE0-D3(BJ)": 19.8, "r²SCAN-D4": 14.0, "LC-ωPBE-D3(BJ)": 24.8, "CCSD(T)": 31.4, "ωB97M-V in C-PCM": 20.8}, "energy_without_thermal_terms_by_ωB97M-V_kJ_per_mol": -51.6, "centre": "Si2", "centre's_charge": 1.46, "centre's_neighbours": [{"atoms": "Si2–H4", "group": "H, which leaves", "length_ang": 1.474, "bond_order": 0.86, "charge": -0.23}, {"atoms": "Si2–F1", "group": "F", "length_ang": 1.697, "bond_order": 0.5, "charge": -0.66, "hydrogen_bonds_accepted": 0, "angle_from_the_leaving_atom": 94}, {"atoms": "Si2–F3", "group": "F", "length_ang": 1.657, "bond_order": 0.57, "charge": -0.59, "hydrogen_bonds_accepted": 1, "angle_from_the_leaving_atom": 116}, {"atoms": "Si2–O9", "group": "OH₂", "length_ang": 1.92, "bond_order": 0.41, "charge": -0.74, "hydrogen_bonds_accepted": 0, "angle_from_the_leaving_atom": 86}, {"atoms": "Si2–H10", "group": "H", "length_ang": 1.474, "bond_order": 0.86, "charge": -0.23, "angle_from_the_leaving_atom": 128}]}, {"point": "saddle 2", "what": "Between the two ends of its descents, Si2–O6 forms and Si2–O8 breaks.", "unstable_mode_per_cm": "67i", "that_mode_mostly_changes": ["Si2–O8"], "free_energy_at_25_C_kJ_per_mol": {"ωB97M-V": 38.0, "PBE0-D3(BJ)": 40.6, "r²SCAN-D4": 36.9, "LC-ωPBE-D3(BJ)": 43.0, "CCSD(T)": 46.6, "ωB97M-V in C-PCM": 37.3}, "energy_without_thermal_terms_by_ωB97M-V_kJ_per_mol": -26.5, "centre": "Si2", "centre's_charge": 1.47, "centre's_neighbours": [{"atoms": "Si2–H4", "group": "H, which leaves", "length_ang": 1.459, "bond_order": 0.87, "charge": -0.21}, {"atoms": "Si2–F1", "group": "F", "length_ang": 1.65, "bond_order": 0.57, "charge": -0.62, "hydrogen_bonds_accepted": 0, "angle_from_the_leaving_atom": 102}, {"atoms": "Si2–F3", "group": "F", "length_ang": 1.633, "bond_order": 0.59, "charge": -0.6, "hydrogen_bonds_accepted": 0, "angle_from_the_leaving_atom": 108}, {"atoms": "Si2–O6", "group": "OH(O)", "length_ang": 2.809, "bond_order": 0.08, "charge": -0.47, "hydrogen_bonds_accepted": 0, "angle_from_the_leaving_atom": 70}, {"atoms": "Si2–O8", "group": "OH₂", "length_ang": 2.387, "bond_order": 0.18, "charge": -0.77, "hydrogen_bonds_accepted": 0, "angle_from_the_leaving_atom": 79}, {"atoms": "Si2–H10", "group": "H", "length_ang": 1.46, "bond_order": 0.88, "charge": -0.2, "angle_from_the_leaving_atom": 131}], "other_imaginary_modes_counted_as_real_per_cm": ["12i"]}, {"point": "intermediate 3", "what": "an adduct", "molecules": "SiH₃O₂F₂⁻ + 3 H₂O", "free_energy_at_25_C_kJ_per_mol": {"ωB97M-V": 15.8, "PBE0-D3(BJ)": 17.8, "r²SCAN-D4": 11.5, "LC-ωPBE-D3(BJ)": 20.1, "CCSD(T)": 22.9, "ωB97M-V in C-PCM": 13.1}, "energy_without_thermal_terms_by_ωB97M-V_kJ_per_mol": -53.8, "centre": "Si2", "centre's_charge": 1.46, "centre's_neighbours": [{"atoms": "Si2–H4", "group": "H, which leaves", "length_ang": 1.478, "bond_order": 0.85, "charge": -0.23}, {"atoms": "Si2–F1", "group": "F", "length_ang": 1.688, "bond_order": 0.51, "charge": -0.65, "hydrogen_bonds_accepted": 0, "angle_from_the_leaving_atom": 95}, {"atoms": "Si2–F3", "group": "F", "length_ang": 1.641, "bond_order": 0.59, "charge": -0.61, "hydrogen_bonds_accepted": 0, "angle_from_the_leaving_atom": 115}, {"atoms": "Si2–O6", "group": "OH(O)", "length_ang": 1.954, "bond_order": 0.37, "charge": -0.41, "hydrogen_bonds_accepted": 0, "angle_from_the_leaving_atom": 82}, {"atoms": "Si2–H10", "group": "H", "length_ang": 1.471, "bond_order": 0.86, "charge": -0.23, "angle_from_the_leaving_atom": 127}]}, {"point": "saddle 3", "what": "Between the two ends of its descents, H11 moves from O9 to O6, H13 moves from O5 to O7, H15 moves from O7 to O8 and H16 moves from O8 to O9.", "unstable_mode_per_cm": "898i", "that_mode_mostly_changes": ["O8–H16", "O9–H16"], "free_energy_at_25_C_kJ_per_mol": {"ωB97M-V": 34.8, "PBE0-D3(BJ)": 24.5, "r²SCAN-D4": 15.5, "LC-ωPBE-D3(BJ)": 32.0, "CCSD(T)": 48.0, "ωB97M-V in C-PCM": 27.2}, "energy_without_thermal_terms_by_ωB97M-V_kJ_per_mol": -22.9, "centre": "Si2", "centre's_charge": 1.46, "centre's_neighbours": [{"atoms": "Si2–H4", "group": "H, which leaves", "length_ang": 1.476, "bond_order": 0.85, "charge": -0.22}, {"atoms": "Si2–F1", "group": "F", "length_ang": 1.682, "bond_order": 0.52, "charge": -0.65, "hydrogen_bonds_accepted": 0, "angle_from_the_leaving_atom": 95}, {"atoms": "Si2–F3", "group": "F", "length_ang": 1.637, "bond_order": 0.59, "charge": -0.6, "hydrogen_bonds_accepted": 0, "angle_from_the_leaving_atom": 115}, {"atoms": "Si2–O5", "group": "OH(O)", "length_ang": 1.98, "bond_order": 0.36, "charge": -0.4, "hydrogen_bonds_accepted": 0, "angle_from_the_leaving_atom": 81}, {"atoms": "Si2–H10", "group": "H", "length_ang": 1.47, "bond_order": 0.86, "charge": -0.22, "angle_from_the_leaving_atom": 128}], "other_changing_bonds": [{"atoms": "O5–H13", "length_ang": 1.063, "bond_order": 0.59}, {"atoms": "O6–H11", "length_ang": 1.051, "bond_order": 0.62}, {"atoms": "O7–H13", "length_ang": 1.434, "bond_order": 0.25}, {"atoms": "O7–H15", "length_ang": 1.038, "bond_order": 0.64}, {"atoms": "O8–H15", "length_ang": 1.512, "bond_order": 0.22}, {"atoms": "O8–H16", "length_ang": 1.227, "bond_order": 0.42}, {"atoms": "O9–H11", "length_ang": 1.475, "bond_order": 0.24}, {"atoms": "O9–H16", "length_ang": 1.199, "bond_order": 0.45}]}, {"point": "intermediate 4", "what": "an adduct", "molecules": "SiH₃O₂F₂⁻ + 3 H₂O", "free_energy_at_25_C_kJ_per_mol": {"ωB97M-V": -36.1, "PBE0-D3(BJ)": -34.2, "r²SCAN-D4": -38.5, "LC-ωPBE-D3(BJ)": -30.8, "CCSD(T)": -30.7, "ωB97M-V in C-PCM": -45.0}, "energy_without_thermal_terms_by_ωB97M-V_kJ_per_mol": -111.3, "centre": "Si2", "centre's_charge": 1.45, "centre's_neighbours": [{"atoms": "Si2–H4", "group": "H, which leaves", "length_ang": 1.489, "bond_order": 0.83, "charge": -0.24}, {"atoms": "Si2–F1", "group": "F", "length_ang": 1.723, "bond_order": 0.47, "charge": -0.67, "hydrogen_bonds_accepted": 0, "angle_from_the_leaving_atom": 91}, {"atoms": "Si2–F3", "group": "F", "length_ang": 1.668, "bond_order": 0.55, "charge": -0.6, "hydrogen_bonds_accepted": 1, "angle_from_the_leaving_atom": 117}, {"atoms": "Si2–O5", "group": "O(O)", "length_ang": 1.804, "bond_order": 0.53, "charge": -0.55, "hydrogen_bonds_accepted": 1, "angle_from_the_leaving_atom": 83}, {"atoms": "Si2–H10", "group": "H", "length_ang": 1.482, "bond_order": 0.85, "charge": -0.25, "angle_from_the_leaving_atom": 130}]}, {"point": "saddle 4", "what": "Between the two ends of its descents, H4–O5 forms, Si2–H4 breaks, O5–O6 breaks and H14 moves from O8 to O6.", "unstable_mode_per_cm": "720i", "that_mode_mostly_changes": ["H4–O5"], "free_energy_at_25_C_kJ_per_mol": {"ωB97M-V": 40.3, "PBE0-D3(BJ)": 21.7, "r²SCAN-D4": -17.7, "LC-ωPBE-D3(BJ)": 65.5, "CCSD(T)": 25.0, "ωB97M-V in C-PCM": 35.1}, "energy_without_thermal_terms_by_ωB97M-V_kJ_per_mol": -25.8, "centre": "Si2", "centre's_charge": 1.57, "centre's_neighbours": [{"atoms": "Si2–H4", "group": "H, which leaves", "length_ang": 1.614, "bond_order": 0.48, "charge": -0.14}, {"atoms": "Si2–F1", "group": "F", "length_ang": 1.653, "bond_order": 0.55, "charge": -0.62, "hydrogen_bonds_accepted": 0, "angle_from_the_leaving_atom": 161}, {"atoms": "Si2–F3", "group": "F", "length_ang": 1.648, "bond_order": 0.57, "charge": -0.6, "hydrogen_bonds_accepted": 1, "angle_from_the_leaving_atom": 93}, {"atoms": "Si2–O5", "group": "O(O)", "length_ang": 1.67, "bond_order": 0.7, "charge": -0.59, "hydrogen_bonds_accepted": 1, "angle_from_the_leaving_atom": 61}, {"atoms": "Si2–H10", "group": "H", "length_ang": 1.478, "bond_order": 0.83, "charge": -0.22, "angle_from_the_leaving_atom": 96}], "other_changing_bonds": [{"atoms": "H4–O5", "length_ang": 1.662, "bond_order": 0.26}, {"atoms": "O5–O6", "length_ang": 1.754, "bond_order": 0.63}]}, {"point": "the products' complex", "molecules": "SiH₃O₂F₂⁻ + 3 H₂O", "free_energy_at_25_C_kJ_per_mol": {"ωB97M-V": -493.6, "PBE0-D3(BJ)": -483.5, "r²SCAN-D4": -488.6, "LC-ωPBE-D3(BJ)": -490.2, "CCSD(T)": -500.2, "ωB97M-V in C-PCM": -498.0}, "energy_without_thermal_terms_by_ωB97M-V_kJ_per_mol": -577.7, "centre": "Si2", "centre's_charge": 1.72, "centre's_neighbours": [{"atoms": "Si2–H4", "group": "H(O), which leaves", "length_ang": 2.249, "bond_order": 0, "charge": 0.41}, {"atoms": "Si2–F1", "group": "F", "length_ang": 1.733, "bond_order": 0.46, "charge": -0.64, "hydrogen_bonds_accepted": 1}, {"atoms": "Si2–F3", "group": "F", "length_ang": 1.743, "bond_order": 0.47, "charge": -0.68, "hydrogen_bonds_accepted": 0}, {"atoms": "Si2–O5", "group": "OH", "length_ang": 1.689, "bond_order": 0.68, "charge": -0.89, "hydrogen_bonds_accepted": 1}, {"atoms": "Si2–O9", "group": "OH", "length_ang": 1.686, "bond_order": 0.68, "charge": -0.89, "hydrogen_bonds_accepted": 1}, {"atoms": "Si2–H10", "group": "H", "length_ang": 1.479, "bond_order": 0.81, "charge": -0.26}]}], "barrier": {"at_25_C_kJ_per_mol": {"ωB97M-V": 82.2, "PBE0-D3(BJ)": 80.2, "r²SCAN-D4": 78.0, "LC-ωPBE-D3(BJ)": 104.7, "CCSD(T)": 82.3, "ωB97M-V in C-PCM": 87.8}, "range_over_the_methods_kJ_per_mol": 26.7, "that_range_as_percent_of_ωB97M-V's_barrier": 32, "by_ωB97M-V_it_runs": "from intermediate 1 to saddle 4", "its_parts_by_ωB97M-V_kJ_per_mol": {"energy_in_a_vacuum": 79.8, "the_continuum": 12.8, "zero_point_energy": -12.1, "thermal_enthalpy": 0.6, "minus_T_times_entropy": 1.1}, "the_same_rise_by_the_structures'_B3LYP-D4_kJ_per_mol": 61.1}, "rates": [{"celsius": 25, "barrier_by_ωB97M-V_kJ_per_mol": 82.2, "log10_of_the_rate_per_second_with_1_mol_per_L_of_etchant": {"ωB97M-V": -1.6, "PBE0-D3(BJ)": -1.3, "r²SCAN-D4": -0.9, "LC-ωPBE-D3(BJ)": -5.5, "CCSD(T)": -1.6, "ωB97M-V in C-PCM": -2.6}, "log10_of_the_dilute_rate_constant_from_the_separate_reactants_by_ωB97M-V_L_per_mol_s": 5.7}, {"celsius": 80, "barrier_by_ωB97M-V_kJ_per_mol": 82.5, "log10_of_the_rate_per_second_with_1_mol_per_L_of_etchant": {"ωB97M-V": 0.7, "PBE0-D3(BJ)": 1.1, "r²SCAN-D4": 1.4, "LC-ωPBE-D3(BJ)": -2.7, "CCSD(T)": 0.5, "ωB97M-V in C-PCM": -0.1}}], "another_path": {"mechanism": "oxidation in several steps", "points": ["the reactants' complex", "held point 1", "intermediate 1", "saddle 1", "intermediate 2", {"point": "saddle 5", "what": "Between the two ends of its descents, Si2–O5 forms and Si2–O7 breaks.", "unstable_mode_per_cm": "55i", "that_mode_mostly_changes": ["Si2–O5"], "free_energy_at_25_C_kJ_per_mol": {"ωB97M-V": 36.9, "PBE0-D3(BJ)": 37.3, "r²SCAN-D4": 31.5, "LC-ωPBE-D3(BJ)": 40.1, "CCSD(T)": 46.5, "ωB97M-V in C-PCM": 36.0}, "energy_without_thermal_terms_by_ωB97M-V_kJ_per_mol": -36.0, "centre": "Si2", "centre's_charge": 1.46, "centre's_neighbours": [{"atoms": "Si2–H4", "group": "H, which leaves", "length_ang": 1.465, "bond_order": 0.86, "charge": -0.22}, {"atoms": "Si2–F1", "group": "F", "length_ang": 1.638, "bond_order": 0.59, "charge": -0.61, "hydrogen_bonds_accepted": 0, "angle_from_the_leaving_atom": 113}, {"atoms": "Si2–F3", "group": "F", "length_ang": 1.691, "bond_order": 0.51, "charge": -0.63, "hydrogen_bonds_accepted": 1, "angle_from_the_leaving_atom": 95}, {"atoms": "Si2–O5", "group": "O(O)", "length_ang": 3.025, "bond_order": 0.06, "charge": -0.58, "hydrogen_bonds_accepted": 2, "angle_from_the_leaving_atom": 68}, {"atoms": "Si2–O7", "group": "OH₂", "length_ang": 2.042, "bond_order": 0.32, "charge": -0.73, "hydrogen_bonds_accepted": 0, "angle_from_the_leaving_atom": 83}, {"atoms": "Si2–H10", "group": "H", "length_ang": 1.471, "bond_order": 0.85, "charge": -0.23, "angle_from_the_leaving_atom": 134}]}, "intermediate 4", "saddle 4", "the products' complex"], "barrier_at_25_C_kJ_per_mol": {"ωB97M-V": 82.2, "PBE0-D3(BJ)": 76.9, "r²SCAN-D4": 72.6, "LC-ωPBE-D3(BJ)": 104.7, "CCSD(T)": 80.8, "ωB97M-V in C-PCM": 86.4}}, "net_reaction": {"about": "That bond's reaction with the neutral reagent, between separate molecules in the continuum with no explicit water, each at 1 mol/L but for water, which is pure. The path's own products may differ from these, as by taking up water. Against eight measured equilibria, ωB97M-V's net reactions are 28 kJ/mol (109%) too favourable for the four in which HF replaces a borate's OH, and 6 (47%) off on average for the rest.", "smiles": "F[SiH2]F + OO >> O + O[SiH](F)F", "free_energy_at_25_C_kJ_per_mol": {"ωB97M-V": -453.9, "PBE0-D3(BJ)": -448.0, "r²SCAN-D4": -452.2, "LC-ωPBE-D3(BJ)": -454.0, "CCSD(T)": -465.8, "ωB97M-V in C-PCM": -451.7}, "energy_without_thermal_terms_by_ωB97M-V_kJ_per_mol": -470.4}, "other_saddles_or_held_points": {"about": "These are the structures' own B3LYP-D4 energies, with no thermal terms, above the reactants' complex. None is on the paths above.", "list": [{"between": ["intermediate 4", "an adduct"], "is_a_saddle": true, "energy_kJ_per_mol": -29.4, "changing_bonds_ang": ["Si–O 2.88"]}, {"between": ["intermediate 4", "intermediate 1"], "is_a_saddle": true, "energy_kJ_per_mol": -14.5, "changing_bonds_ang": ["Si–O 2.03", "Si–O 1.90", "O–H 1.24", "O–H 1.26", "O–H 1.17", "O–H 1.19"]}, {"between": ["intermediate 3", "intermediate 1"], "is_a_saddle": true, "energy_kJ_per_mol": -11.6, "changing_bonds_ang": ["Si–O 2.15", "Si–O 2.42", "O–H 1.57", "O–H 1.02"]}, {"between": ["intermediate 2", "an adduct"], "is_a_saddle": true, "energy_kJ_per_mol": -10.9, "changing_bonds_ang": ["Si–O 2.76"]}, {"between": ["intermediate 3", "an adduct"], "is_a_saddle": true, "energy_kJ_per_mol": -10.1, "changing_bonds_ang": ["Si–O 2.55"]}, {"between": ["the reactants' complex", "intermediate 2"], "is_a_saddle": false, "energy_kJ_per_mol": -3.3, "changing_bonds_ang": ["Si–O 3.37"]}]}, "starts_in_the_search": 8424, "series": ["Si–H, with H or F on the centre, in which what changes is the number of F groups on the centre", "SiHF₂–H with each etchant"], "structures_ang": {"the separate cluster": ["F -1.244 -0.933 -0.143", "Si 0.039 0.036 -0.063", "F 0.400 0.158 1.502", "H 1.159 -0.624 -0.744", "H -0.354 1.363 -0.552"], "the reactants' complex": ["F -0.949 1.826 1.061", "Si -0.140 1.595 2.439", "F 0.171 0.017 2.519", "H -1.055 1.925 3.540", "O -0.146 -0.600 -1.123", "O -1.060 0.458 -1.557", "O 0.702 -1.698 -3.353", "O -1.429 -1.941 0.733", "O 1.918 0.636 -0.065", "H 1.121 2.338 2.386", "H -1.120 1.021 -0.766", "H 0.353 -1.285 -2.501", "H 0.049 -2.374 -3.586", "H -0.938 -1.428 0.013", "H -1.093 -1.565 1.559", "H 2.480 0.910 -0.803", "H 1.137 0.164 -0.496"], "held point 1": ["F -1.798 0.399 -3.709", "Si -0.557 0.496 -2.684", "F -0.479 -0.971 -2.012", "H -0.897 1.484 -1.659", "O 0.169 -0.248 1.091", "O 0.259 -1.668 0.749", "O 0.902 -0.159 3.611", "O -2.362 0.347 0.737", "O 1.968 0.846 -0.484", "H 0.661 0.712 -3.473", "H 0.037 -1.667 -0.198", "H 0.640 -0.201 2.637", "H 1.870 -0.163 3.608", "H -2.806 0.146 1.573", "H -1.391 0.118 0.896", "H 1.289 0.426 0.134", "H 2.494 0.104 -0.815"], "intermediate 1": ["F 1.085 3.046 0.194", "Si -0.382 2.158 0.411", "F -1.936 1.258 0.629", "H -0.844 3.100 1.461", "O -2.269 -1.359 0.547", "O -0.952 -1.667 1.055", "O 2.145 -0.318 -0.988", "O 0.448 -2.459 -1.078", "O 0.499 0.794 0.871", "H -0.735 2.322 -1.022", "H -2.244 -0.368 0.521", "H 3.005 -0.524 -0.592", "H 1.106 -1.719 -1.129", "H -0.055 -2.410 -1.906", "H -0.475 -2.000 0.238", "H 1.636 0.152 -0.279", "H -0.033 -0.005 1.067"], "saddle 1": ["F 0.541 1.980 -3.060", "Si 0.716 0.736 -1.901", "F -0.604 1.299 -1.058", "H 2.037 1.238 -1.471", "O -1.128 -0.155 2.089", "O -1.671 1.089 1.564", "O 1.257 0.059 1.728", "O -1.365 -1.864 0.049", "O 0.926 -0.612 -0.617", "H 0.428 -0.320 -2.892", "H -1.339 1.113 0.644", "H 1.518 0.989 1.806", "H 0.075 -0.013 1.972", "H -1.305 -2.775 0.374", "H -1.362 -1.288 0.870", "H 0.127 -1.198 -0.499", "H 1.150 -0.279 0.404"], "intermediate 2": ["F 0.950 1.999 -3.077", "Si 0.949 0.799 -1.878", "F -0.345 1.486 -1.104", "H 2.277 1.178 -1.363", "O -1.526 -0.136 1.868", "O -2.022 1.080 1.214", "O 0.999 0.312 1.924", "O -1.326 -1.743 -0.120", "O 0.966 -0.568 -0.529", "H 0.626 -0.283 -2.825", "H -1.434 1.177 0.440", "H -0.015 0.129 1.996", "H 1.421 -0.265 2.577", "H -1.279 -2.656 0.201", "H -1.469 -1.156 0.716", "H 0.115 -1.118 -0.460", "H 1.114 -0.237 0.419"], "saddle 2": ["F -0.217 -0.371 -3.157", "Si 0.568 0.242 -1.841", "F 1.593 1.253 -2.613", "H -0.475 1.040 -1.205", "O -1.393 -1.285 0.940", "O -1.236 -1.449 -0.509", "O -2.212 1.195 1.219", "O 1.713 1.027 0.100", "O 0.988 -0.889 1.797", "H 1.307 -0.926 -1.370", "H -0.928 -2.367 -0.590", "H -1.582 1.729 0.713", "H -1.896 0.243 1.088", "H 1.475 0.368 0.816", "H 1.369 1.878 0.413", "H 0.022 -1.063 1.473", "H 0.905 -0.626 2.726"], "intermediate 3": ["F -3.745 -1.067 -1.294", "Si -2.175 -0.495 -1.054", "F -1.943 -1.379 0.308", "H -2.588 0.907 -0.839", "O 0.720 -0.674 -0.852", "O -0.393 0.272 -0.821", "O 1.258 -1.057 1.691", "O 0.035 1.375 1.528", "O 2.798 0.922 -1.174", "H -1.628 -1.080 -2.289", "H -0.265 0.793 0.037", "H 0.679 -1.743 2.056", "H 1.038 -1.014 0.704", "H 0.688 2.093 1.522", "H 0.532 0.568 1.814", "H 2.004 0.315 -1.051", "H 2.983 1.263 -0.286"], "saddle 3": ["F 3.402 -1.026 1.781", "Si 1.973 -0.214 1.429", "F 1.360 -1.418 0.503", "H 2.618 0.885 0.686", "O 0.372 0.876 1.016", "O -0.897 0.442 1.536", "O -0.016 1.595 -1.343", "O -1.215 -0.458 -2.251", "O -1.852 -1.266 -0.056", "H 1.467 -0.190 2.809", "H -1.232 -0.298 0.869", "H -0.607 2.362 -1.384", "H 0.199 1.206 0.020", "H -2.021 -0.259 -2.749", "H -0.535 0.806 -1.774", "H -1.559 -0.901 -1.160", "H -1.458 -2.142 0.066"], "intermediate 4": ["F -2.055 -3.136 1.001", "Si -0.676 -2.147 0.703", "F -1.496 -1.336 -0.501", "H -0.763 -1.585 2.079", "O 0.757 -1.057 0.586", "O 1.498 -1.161 -0.661", "O -0.079 0.501 -2.142", "O 0.259 2.872 -0.795", "O 1.021 1.491 1.421", "H 0.095 -3.303 0.188", "H 1.015 -0.523 -1.251", "H -0.017 1.385 -1.701", "H -0.842 0.066 -1.723", "H 0.498 2.443 0.067", "H -0.569 3.345 -0.622", "H 0.460 1.605 2.203", "H 0.894 0.542 1.148"], "saddle 4": ["F -0.432 1.954 -1.137", "Si 0.646 1.865 0.113", "F -0.507 1.812 1.289", "H 1.795 1.300 1.096", "O 1.451 0.460 -0.296", "O 0.998 -0.306 -1.808", "O -1.718 -0.942 1.397", "O -1.476 -1.223 -1.313", "O 0.974 -1.825 1.418", "H 1.210 3.225 -0.022", "H 1.631 -1.040 -1.731", "H -1.706 -1.013 0.408", "H -1.539 -0.004 1.571", "H -0.558 -0.881 -1.513", "H -2.072 -0.660 -1.830", "H 0.019 -1.620 1.520", "H 1.283 -1.102 0.839"], "the products' complex": ["F -0.500 -1.425 0.735", "Si -1.144 -1.101 -0.841", "F -1.792 -0.784 -2.428", "H 0.462 -0.712 -2.366", "O 0.431 -0.908 -1.418", "O -0.752 2.014 1.603", "O 1.278 0.099 2.173", "O 2.571 0.389 -0.280", "O -1.945 0.241 -0.209", "H -1.788 -2.433 -0.845", "H 0.006 1.470 1.907", "H 0.632 -0.529 1.788", "H 1.865 0.285 1.405", "H 1.799 -0.056 -0.709", "H 2.541 1.302 -0.603", "H -1.205 1.422 0.963", "H -2.458 0.725 -0.873"], "saddle 5": ["F -1.893 0.177 -2.437", "Si -1.119 0.138 -0.994", "F -2.453 0.660 -0.096", "H -1.073 -1.203 -0.403", "O 0.686 0.043 1.432", "O 1.295 1.371 1.452", "O 0.492 -0.557 -2.038", "O 2.165 -1.202 -0.193", "O -1.605 0.339 2.686", "H -0.334 1.364 -0.792", "H 0.887 1.805 0.681", "H 0.911 0.079 -2.642", "H 1.220 -0.862 -1.386", "H 2.147 -2.147 0.017", "H 1.584 -0.734 0.537", "H -0.711 0.214 2.235", "H -2.200 0.515 1.941"]}, "run_times": ["search by a learned potential (OrbMol-v2) plus a model of solvation, 2 runs (12 to 17 atoms): 329 to 1,107 s each on 16 vCPUs (AMD EPYC).", "convergence of saddles, with the descents to their ends, by B3LYP-D4 in C-PCM water, in PySCF, 14 runs (17 atoms): 95 to 805 s each on 4 vCPUs (AMD EPYC, Intel Xeon).", "relaxation of the lowest candidates by B3LYP-D4 in C-PCM water, in PySCF, 11 runs (3 to 17 atoms): 17 to 772 s each on 4 vCPUs (AMD EPYC, Intel Xeon).", "vibrations by B3LYP-D4 in C-PCM water, in PySCF, 12 runs (17 atoms): 141 to 223 s each on 16 vCPUs (AMD EPYC, Intel Xeon).", "def2-TZVPD single points in PySCF, in four functionals in SMD water, and in ωB97M-V also in C-PCM and a vacuum, 21 runs (3 to 17 atoms): 18 to 453 s each on 4 vCPUs (AMD EPYC, Intel Xeon).", "search by a learned potential (OrbMol-v2) plus a model of solvation, 4 runs (3 to 6 atoms): 10 to 119 s each on 4 vCPUs (AMD EPYC).", "vibrations by B3LYP-D4 in C-PCM water, in PySCF, 5 runs (3 to 12 atoms): 7 to 170 s each on 4 vCPUs (AMD EPYC)."]}